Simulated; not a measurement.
{"formula": "TaFe5", "space_group": "F-43m", "property": "Bader charges", "method": {"name": "r²SCAN, with Bader's analysis of the density", "program": "our DFT code", "known_error": "In our tests on over 100 crystals, our DFT code's and VASP's mean charges of an element differed by 0.01 e in the median, and by about 0.3 e at most, in perchlorates, where our DFT code's match a calculation with all the electrons."}, "notes": ["Sites are numbered by element in the order of the structure's list, and are given only where an element's atoms differ by 0.05 e or more.", "A Bader charge is not an oxidation state: in a salt it's usually smaller, and in an alloy it also counts how the atoms share the space.", "Our own script averages the atoms' charges, and gives any maximum of the density on a bond between two like atoms of a non-metal or metalloid to those atoms.", "Electrons between the atoms, as in an electride, count as an atom's unless the density has a maximum there.", "The values leave out spin–orbit coupling.", "The remaining notes are on the crystal's structure and ground state.", "r²SCAN can give a metal moments that are too large, or that the real one lacks, and can choose the wrong order."], "values": {"mean_charges_e": {"Ta": 1.05, "Fe": -0.21}, "charges_of_unlike_sites_e": {"Fe1": 0.18, "Fe2": -0.31}, "mean_basin_volumes_Å3": {"Ta": 14.8, "Fe": 12.4}}, "structure": {"cell": {"a": 6.742}, "sites": [["Ta", "4a", 0, 0, 0], ["Fe", "4c", 0.25, 0.25, 0.25], ["Fe", "16e", 0.6247, 0.6247, 0.6247]], "relaxed_in": "r²SCAN", "starting_structure": "a calculated one from the Alexandria database"}, "ground_state": {"method": "r²SCAN", "program": "our DFT code", "energy_above_hull_meV_per_atom": 0, "magnetic_order": "ferrimagnetic"}, "run_times": {"this_property": ["Our DFT code, r²SCAN single point with Bader charges (6 atoms, 11×11×11 k-mesh, spin-polarised): 53 s on 4 vCPUs (AMD EPYC)."]}}